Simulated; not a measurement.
{"formula": "Sn2(PO4)Cl", "space_group": "Ama2", "property": "Bader charges", "method": {"name": "r²SCAN, with Bader's analysis of the density", "program": "our DFT code", "known_error": "In our tests on over 100 crystals, our DFT code's and VASP's mean charges of an element differed by 0.01 e in the median, and by about 0.3 e at most, in perchlorates, where our DFT code's match a calculation with all the electrons."}, "notes": ["A Bader charge is not an oxidation state: in a salt it's usually smaller, and in an alloy it also counts how the atoms share the space.", "Our own script averages the atoms' charges, and gives any maximum of the density on a bond between two like atoms of a non-metal or metalloid to those atoms.", "The values leave out spin–orbit coupling.", "The remaining notes are on the crystal's structure and ground state.", "The gap in r²SCAN is typically 20 to 30% too narrow, by our tests."], "values": {"mean_charges_e": {"Sn": 1.5, "P": 3.87, "O": -1.53, "Cl": -0.74}, "mean_basin_volumes_Å3": {"Sn": 22.4, "P": 2.8, "O": 15.9, "Cl": 30.3}}, "structure": {"cell": {"a": 13.34, "b": 8.904, "c": 4.81}, "sites": [["Sn", "8c", 0.111, 0.1964, 0], ["P", "4b", 0.25, 0.3658, 0.4838], ["O", "4b", 0.25, 0.0404, 0.977], ["O", "4b", 0.25, 0.3133, 0.1748], ["O", "8c", 0.1546, 0.3076, 0.6228], ["Cl", "4a", 0, 0, 0.5882]], "relaxed_in": "r²SCAN", "starting_structure": "a calculated one from the Materials Project"}, "ground_state": {"method": "r²SCAN", "program": "our DFT code", "energy_above_hull_meV_per_atom": 0, "magnetic_order": "none"}, "run_times": {"this_property": ["Our DFT code, r²SCAN single point with Bader charges (16 atoms, 192 k-points): 63 s on 4 vCPUs (AMD EPYC)."]}}